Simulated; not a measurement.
{"material": "amorphous Sn₆₄Ga₂₀Si₁₆ oxide", "nominal_atomic_percent": {"Ga": 6.9, "O": 65.52, "Si": 5.52, "Sn": 22.07}, "how_its_cells_were_made": "The learned potential PET-MAD-S 1.6 cooled 6 melts of about 100 atoms (starting temperature 3200 to 3600 K) at 70 to 79 K/ps, with its pressure corrected to DFT's, to 45% of their starting temperature, and then to 300 K in a few ps. VASP, in r²SCAN+rVV10 without spin, then relaxed each glass's atoms and volume at 0 K. Springs kept the hot anions from pairing. So fast a quench leaves more disorder than a real glass has, and the composition may really crystallise or unmix.", "cell": "Number 4 of 6. One cell's values scatter about the glass's.", "atoms_in_the_cell": {"Ga": 8, "O": 66, "Si": 5, "Sn": 22}, "structure": {"method": "A learned potential's quench, last relaxed in r²SCAN+rVV10 by our DFT code.", "cubic_cell_side_angstrom": 10.77, "positions_angstrom": {"Ga": [[7.41, 9.27, 9.06], [0.62, 10.09, 5.27], [0.2, 0.34, 10.19], [2.97, 3.48, 0.96], [6.82, 6.69, 1.33], [10.48, 5.11, 6.69], [7.95, 1.36, 9.25], [5.89, 1.89, 6.31]], "O": [[4.06, 3.67, 7.96], [2.21, 10.11, 6.2], [9.88, 1.6, 9.42], [9.98, 3.15, 6.98], [1.79, 7.58, 5.39], [6.9, 7.81, 10.08], [6.16, 5.25, 8.45], [4.4, 0.98, 6.98], [10.07, 9.53, 9.89], [0.02, 6.38, 1.38], [5.13, 7.37, 1.19], [10.44, 0.93, 5.38], [9.8, 6.99, 9.8], [0.78, 4.44, 5.31], [1.48, 2.1, 7.43], [6.1, 6.98, 6.17], [10.36, 8.78, 4.5], [5.33, 1.3, 4.51], [8.29, 7.85, 1.62], [10.3, 4.35, 10.31], [8.83, 1.7, 1.53], [8.23, 7.98, 7.94], [10.28, 9.76, 6.89], [7.01, 9.61, 6.13], [4.68, 1.69, 9.78], [2.04, 5.77, 3.25], [4.17, 4.42, 10.55], [3.85, 4.8, 5.12], [9.11, 4.51, 2.56], [5.98, 2.24, 1.41], [2.72, 1.88, 4.76], [4.52, 9.04, 5.7], [6.96, 3.53, 3.25], [1.85, 6.03, 10.32], [4.24, 6.98, 3.81], [3.98, 9.0, 8.5], [7.36, 5.24, 0.3], [6.09, 3.77, 5.96], [4.05, 4.33, 2.59], [7.72, 1.74, 5.85], [2.11, 3.03, 9.8], [7.01, 6.08, 3.12], [6.46, 8.54, 3.93], [8.78, 5.07, 7.88], [3.59, 10.0, 3.3], [1.94, 0.2, 9.39], [10.31, 6.35, 4.03], [8.12, 10.74, 8.07], [0.21, 2.71, 3.51], [3.55, 6.35, 7.59], [7.47, 2.9, 10.2], [3.45, 1.83, 1.82], [0.77, 1.01, 1.03], [8.57, 0.07, 3.97], [9.69, 9.9, 1.79], [6.98, 10.76, 10.2], [1.47, 8.19, 8.42], [8.51, 4.76, 5.14], [1.29, 4.17, 1.36], [10.39, 6.94, 6.55], [6.12, 10.08, 2.0], [1.04, 4.82, 8.0], [1.07, 10.76, 3.45], [3.79, 10.1, 0.58], [6.75, 2.43, 8.02], [1.46, 8.99, 0.77]], "Si": [[6.08, 8.45, 5.55], [0.21, 7.39, 5.03], [7.89, 4.89, 3.66], [0.6, 5.31, 0.31], [3.53, 5.54, 3.72]], "Sn": [[2.82, 5.0, 8.95], [10.22, 8.25, 8.18], [5.43, 0.53, 0.54], [10.17, 8.19, 0.74], [3.69, 0.2, 5.17], [0.95, 2.47, 5.48], [3.12, 1.67, 8.46], [7.91, 3.39, 1.3], [2.3, 0.03, 1.89], [5.05, 2.71, 3.14], [0.21, 3.16, 8.82], [2.62, 9.1, 9.89], [7.92, 9.47, 2.73], [2.92, 8.24, 6.91], [10.17, 0.97, 2.76], [8.66, 10.75, 6.09], [4.79, 8.51, 2.7], [8.0, 3.6, 6.7], [0.36, 4.75, 3.23], [5.03, 5.34, 6.62], [7.86, 6.3, 9.18], [5.66, 3.54, 9.45]]}}, "density": {"method": "The volume that VASP's r²SCAN+rVV10 gave after the learned potential's quench.", "known_error": "It was 4% from the measured density (root mean square) in 45 oxide glasses and dense films.", "g_per_cm3": 5.8}, "thermal_conductivity": {"method": "Calculated by the harmonic theory of Allen and Feldman, in r²SCAN+rVV10 without spin, by our plane-wave PAW DFT code. That relaxed the cell's atoms again at its volume, to 0.003 eV/Å, and found its force constants by perturbation theory, at 500 eV and Γ. They were interpolated to 4×4×4 wavevectors, with the long-ranged forces of the Born charges. A mode's diffusivity sums its couplings to the others by the heat flux, and we gave that sum's delta function a Gaussian's standard deviation of 1.2 meV, which is four spacings of the lower half of the modes. The modes have Bose–Einstein statistics, and the structure is frozen at every temperature. Anharmonicity, the long free paths of sound waves, any electrons' heat and a film's interfaces are left out.", "known_error": "It usually reads low, and it failed its check on films. For about 55 bulk oxide glasses at room temperature, it gave a median 0.8 of the measured value, and 0.65 to 1.1 for eight in ten. About a quarter of those were measured as diffusivities, which we multiplied by our own heat capacities. For 19 oxide and nitride films the median was 0.8 too, but that range was 0.5 to 1.6, and it predicted the changes between one laboratory's films no better than assuming none. In–Zn and In–Ga–Zn oxides read 0.45 to 0.75, and no oxide of Hf or Zr could be checked. Other temperatures are nearly unchecked, and the cold values can be much lower still, as Si₃N₄'s was at 100 K.", "at_300_k_w_per_m_k": 0.772, "along_x_y_and_z_at_300_k_w_per_m_k": [0.753, 0.809, 0.753], "by_temperature_w_per_m_k": {"100 K": 0.405, "150 K": 0.55, "200 K": 0.651, "250 K": 0.722, "300 K": 0.772, "400 K": 0.833, "500 K": 0.868, "600 K": 0.888}}, "dielectric_response": {"method": "Perturbation theory in r²SCAN+rVV10 by our DFT code, on a shifted 2×2×2 mesh, with the ions' part from the harmonic modes at Γ. One soft mode can dominate that part in a cell.", "known_error": "These weren't themselves checked against measurements. In 356 oxide cells both constants were a median 2% above those of a method in VASP, whose static constant erred by about 25% against measured oxides. That one was 1.6 to 1.8 times too high for five of nine films with much La or Zr, and only 0.4 to 0.6 of the four highest measured constants, those of Nb₂O₅, SrTa₂O₆, LaLuO₃ and a bismuth borate.", "electronic_dielectric_constant": 3.88, "static_dielectric_constant": 12.7, "mean_born_charges_e": {"Ga": 3.05, "O": -1.99, "Si": 3.44, "Sn": 4.09}}, "run_times": ["r²SCAN+rVV10 relaxation, perturbation theory with a field and Allen–Feldman sums in our DFT code (101 atoms): 568 s on 16 vCPUs (AMD EPYC)."]}